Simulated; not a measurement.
{"formula": "Fe13O14", "space_group": "R-3", "property": "magnetic ground state among collinear orders", "method": {"name": "r²SCAN+U (U = 2.5 eV on Fe)", "program": "dft", "known_error": "On oxides and halides with a U in our tests, it told rightly whether a magnet has a net moment or is an antiferromagnet in 158 of 184, missed measured ordered moments by 0.3 μB on average, and gave an order to 10 of 11 that really have none. Its competing phases and elements may have used one too. Put on one zero, their energies agreed within 0.13 meV per atom in nine of ten, but about one magnetic run in fifty ended in another state."}, "notes": ["The moments are spins alone, and a site's is that within a sphere whose radius is about 0.4 of its atom's shortest bond.", "A label such as Fe1 counts that element's sites, in the structure's order.", "The polarisation is averaged over about 0.1 eV."], "caution": "Some of these results are doubtful; see the notes after them.", "structure": {"cell": {"a": 8.015, "c": 15.023}, "sites": [["Fe", "3a", 0, 0, 0], ["Fe", "18f", 0.0545, 0.2297, 0.6613], ["Fe", "18f", 0.0474, 0.2479, 0.1678], ["O", "6c", 0, 0, 0.2416], ["O", "18f", 0.0416, 0.2256, 0.918], ["O", "18f", 0.0456, 0.2606, 0.4116]], "relaxed_in": "r²SCAN+U (U = 2.5 eV on Fe)", "starting_structure": "a calculated one from the Materials Project"}, "values": {"magnetic_order": "ferrimagnetic", "kind_of_order_is_decided_in_this_method": true, "net_moment_μB_per_formula_unit": 4.0, "magnetisation_T": 0.17, "site_moments_μB": {"Fe1": 3.97, "Fe2": 3.39, "Fe3": -3.51, "O1": -0.03, "O2": 0.04}, "spin_polarisation_at_fermi_level_percent": 100, "whole_band_gap_of_the_insulating_spin_eV": 1.47, "list_of_orders": [{"order": "the ground state's order (spins opposed in none of the Fe2–Fe2 pairs at 2.91 Å, all of the Fe2–Fe3 pairs at 2.99 Å, none of the Fe1–Fe2 pairs at 3.09 Å, all of the Fe2–Fe3 pairs at 4.17 Å, all at 4.23 Å and all of the Fe1–Fe3 pairs at 4.27 Å)", "energy_meV_per_magnetic_atom": -42}, {"order": "spins opposed in none of the Fe2–Fe2 pairs at 2.91 Å, half of the Fe2–Fe3 pairs at 2.99 Å, all of the Fe1–Fe2 pairs at 3.09 Å, none of the Fe2–Fe3 pairs at 4.17 Å, all at 4.23 Å and all of the Fe1–Fe3 pairs at 4.27 Å", "energy_meV_per_magnetic_atom": -31}, {"order": "spins opposed in none of the Fe2–Fe2 pairs at 2.91 Å, half of the Fe2–Fe3 pairs at 2.99 Å, half of the Fe1–Fe2 pairs at 3.09 Å, half of the Fe2–Fe3 pairs at 4.17 Å, half at 4.23 Å and all of the Fe1–Fe3 pairs at 4.27 Å", "energy_meV_per_magnetic_atom": -25}, {"order": "parallel spins", "energy_meV_per_magnetic_atom": 0}]}, "ground_state": {"method": "r²SCAN+U", "program": "dft", "energy_above_hull_meV_per_atom": 42}, "notes_on_the_results": {"notes": ["By their coarse meshes of k-points, the list's energies can be several meV off.", "The lowest calculated mixture of competing phases rests on the fitted energy of Fe, with which that metal's compounds are usually off by 0.1 eV for each of its atoms, and seldom by over 0.3. Alloys and other metal-rich compounds of Fe are left out in r²SCAN+U, and one of them might lower the mixture.", "Spins are parallel out to 2.89 Å, and opposed in all of the Fe2–Fe3 pairs at 2.98 Å and in none of the Fe3–Fe3 pairs at 3.00 Å. The pairs that O bridges at over 140° are Fe–O–Fe at 4.14 to 4.39 Å (165 to 179°), all opposed.", "This is the lowest state found from 73 collinear starts. The list's distances and energies, per Fe, are from rougher runs with fewer k-points, on the structure relaxed from parallel spins. With the two compared states relaxed and with the full k-points, this state lies 45 meV per Fe below parallel spins. The list leaves out further states, from −25 up.", "The electrons with a U may settle in several states, and this is the lowest that a search found in this cell.", "The ground state's Fermi level lies less than 0.1 eV below a gap of about 1.1 eV, with 1 hole between them for every 27 atoms. It is a half-metal, with its gap in the minority spin.", "The crystal comes out as a metal with its U, which suits insulators: a U favours moments, and an order of charges or orbitals that would open a gap can be missed."]}}